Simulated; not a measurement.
{"material": "amorphous B₁O₀.₉₁N₀.₃₉ on InGaAs₂", "family": "amorphous insulators on silicon, germanium and other cubic channels", "design": {"channel": "InGaAs2", "host": "B", "guest": null, "share": 0.3, "nitrogen": 0.3}, "what": "one periodic stack of amorphous B₁O₀.₉₁N₀.₃₉ and InGaAs₂(001), with two interfaces", "formula": "Ga24In24As40B84N36O84", "method": "A stack is periodic, with two abrupt interfaces on InGaAs₂(001), and has no native oxide, interlayer, hydrogen or fixed charge. Both of the channel's faces end in Ga and In. The insulator has just enough extra anions to take the electrons of the faces' cut bonds. The channel is an unstrained, ordered cell of eight atoms, and not a random alloy. The insulator was melted and quenched between the faces by the learned potential PET-MAD, with every mass set to 25 u, under restraints that keep the channel whole, its back bonds free of anions, the anions apart and the film unpolarised. Then r²SCAN relaxed it for up to about eight steps at one k-point, with the channel's inner planes held, and lined up the two sides by the potentials at their atoms. The insulator's edges are medians over 6 cells of the glass alone, which PET-MAD quenched and r²SCAN relaxed. They are from PBE0 with 1/ε∞ of exact exchange, in one snapshot of PET-MAD's zero-point and 300 K vibrations. The channel's edges are HSE06's at r²SCAN's lattice, with the valence edge raised as spin–orbit coupling raises r²SCAN's. The code is our DFT code, but for the channel's lattice and spin–orbit shift and the glass's ε∞, which are VASP's.", "check_against_measurements": {"summary": "This method failed its check, against internal photoemission from one group on 12 channels and photoemission from seven groups on silicon. Between channels, a change in the insulator's conduction edge over the channel's valence edge was 0.68 eV off (root mean square), where 0.5 was allowed and predicting no change gives 0.70. A change of insulator was 0.69 eV off for electrons, against 0.64, and 0.87 for holes, against 0.92. Without silica, both were about twice as far off as predicting no change. Against internal photoemission, the conduction edges of insulators other than silica lay 0.5 eV too low on silicon, on average, and 0.5 eV too high on germanium. Barriers for holes were 0.7 eV too high on average, and Al₂O₃'s and HfO₂'s on silicon 0.9 to 2.3 eV too high. Nine of the alloy channels weren't compared, SiGe among them. The channel's gap, which the barrier for electrons subtracts, is unchecked, as are the density, the permittivity and the bonds.", "properties": {}}, "caveats": ["The potential feels no long-range field, and it sets where the ions near the interface end up, and so the interface's dipole. Melting eight pairs again in r²SCAN moved their mean barriers by up to 0.7 eV, and the standard errors leave that out.", "A stack has a gap if r²SCAN gives it over 0.3 eV at its one k-point. The others are averaged in, and the mean is unsound if they are the majority.", "By our own rule, a cell is partly crystallised if its cations' strongest Bragg peak is over half a perfect crystal's. Glassy ones have 0.15 to 0.4 of it, and some lie between.", "The hybrid's gaps of these glasses can miss those of real films by about 2 eV either way. Silica's is 9.9 eV against a measured 8.9 (Afanas'ev and Stesmans, 2000)."], "this_stack": {"electron_barrier_ev": null, "hole_barrier_ev": null, "r2scan_gap_at_one_k_point_ev": 0.058}, "mean_of_all_stacks": {"electron_barrier_ev": null, "hole_barrier_ev": null, "percent_with_a_gap": 30.0}, "partly_crystallised": false, "strongest_bragg_peak_of_the_cations": 0.146, "mean_atom_of_the_channel_faces": {"bonds_to_insulator_anions": 2.062, "bonds_to_insulator_cations": 0.0, "bonds_along_the_face": 0.0, "share_with_under_four_bonds": 0.188}, "largest_force_left_ev_angstrom": 0.187, "quench_ps": 13.8, "structure_from_learned_potential": {"lattice_angstrom": [[11.782, 0.0, 0.0], [0.0, 11.782, 0.0], [0.0, 0.0, 35.673]], "sites_fractional": [["Ga", 0.9838, 0.0269, 0.4129], ["In", 0.3016, 0.2759, 0.4157], ["Ga", 0.005, 0.4845, 0.4069], ["In", 0.2412, 0.7522, 0.4014], ["Ga", 0.5386, 0.0496, 0.4171], ["In", 0.7748, 0.2707, 0.4037], ["Ga", 0.503, 0.4883, 0.4143], ["In", 0.7279, 0.736, 0.4133], ["As", 0.1365, 0.3682, 0.3716], ["As", 0.4023, 0.1332, 0.3724], ["As", 0.106, 0.8976, 0.3736], ["As", 0.3988, 0.6277, 0.3732], ["As", 0.6178, 0.381, 0.3693], ["As", 0.8988, 0.14, 0.3635], ["As", 0.6086, 0.8804, 0.3761], ["As", 0.8837, 0.6271, 0.3739], ["Ga", 0.0156, 0.2628, 0.327], ["In", 0.2568, 0.0088, 0.3314], ["Ga", 0.9993, 0.7536, 0.331], ["In", 0.2554, 0.5054, 0.3303], ["Ga", 0.5059, 0.2526, 0.3283], ["In", 0.7505, 1.0, 0.3318], ["Ga", 0.5041, 0.7568, 0.3305], ["In", 0.7552, 0.5065, 0.3291], ["As", 0.1151, 0.125, 0.289], ["As", 0.385, 0.375, 0.289], ["As", 0.1151, 0.625, 0.289], ["As", 0.385, 0.875, 0.289], ["As", 0.6151, 0.125, 0.289], ["As", 0.885, 0.375, 0.289], ["As", 0.6151, 0.625, 0.289], ["As", 0.885, 0.875, 0.289], ["Ga", 0.0, 0.0, 0.2477], ["In", 0.25, 0.25, 0.2477], ["Ga", 0.0, 0.5, 0.2477], ["In", 0.25, 0.75, 0.2477], ["Ga", 0.5, 0.0, 0.2477], ["In", 0.75, 0.25, 0.2477], ["Ga", 0.5, 0.5, 0.2477], ["In", 0.75, 0.75, 0.2477], ["As", 0.1151, 0.375, 0.2064], ["As", 0.385, 0.125, 0.2064], ["As", 0.1151, 0.875, 0.2064], ["As", 0.385, 0.625, 0.2064], ["As", 0.6151, 0.375, 0.2064], ["As", 0.885, 0.125, 0.2064], ["As", 0.6151, 0.875, 0.2064], ["As", 0.885, 0.625, 0.2064], ["Ga", 0.0, 0.25, 0.1651], ["In", 0.25, 0.0, 0.1651], ["Ga", 0.0, 0.75, 0.1651], ["In", 0.25, 0.5, 0.1651], ["Ga", 0.5, 0.25, 0.1651], ["In", 0.75, 0.0, 0.1651], ["Ga", 0.5, 0.75, 0.1651], ["In", 0.75, 0.5, 0.1651], ["As", 0.1151, 0.125, 0.1238], ["As", 0.385, 0.375, 0.1238], ["As", 0.1151, 0.625, 0.1238], ["As", 0.385, 0.875, 0.1238], ["As", 0.6151, 0.125, 0.1238], ["As", 0.885, 0.375, 0.1238], ["As", 0.6151, 0.625, 0.1238], ["As", 0.885, 0.875, 0.1238], ["Ga", 0.9933, 0.0036, 0.0844], ["In", 0.2453, 0.2537, 0.0825], ["Ga", 0.9988, 0.4958, 0.082], ["In", 0.2533, 0.7473, 0.0856], ["Ga", 0.5037, 0.996, 0.0833], ["In", 0.7509, 0.2544, 0.082], ["Ga", 0.5003, 0.5024, 0.0851], ["In", 0.7414, 0.7632, 0.0823], ["As", 0.1153, 0.3651, 0.0336], ["As", 0.3839, 0.1246, 0.0435], ["As", 0.125, 0.8837, 0.0471], ["As", 0.3738, 0.6131, 0.0449], ["As", 0.6207, 0.3947, 0.0434], ["As", 0.8774, 0.117, 0.0388], ["As", 0.596, 0.8684, 0.0384], ["As", 0.8761, 0.6238, 0.044], ["Ga", 0.0395, 0.1903, 0.0038], ["In", 0.2528, 0.0002, 0.0009], ["Ga", 0.0289, 0.7307, 0.0192], ["In", 0.2714, 0.482, 0.9954], ["Ga", 0.5008, 0.2633, 0.0095], ["In", 0.6877, 0.0401, 0.0061], ["Ga", 0.4587, 0.7046, 0.9908], ["In", 0.7146, 0.5478, 0.9987], ["B", 0.9721, 0.9589, 0.7381], ["O", 0.5891, 0.3038, 0.7237], ["B", 0.934, 0.8738, 0.6758], ["B", 0.6026, 0.6482, 0.9334], ["O", 0.1814, 0.0756, 0.6116], ["O", 0.4134, 0.0723, 0.6403], ["O", 0.2013, 0.4194, 0.5078], ["B", 0.4305, 0.3322, 0.6032], ["O", 0.3869, 0.7123, 0.7599], ["O", 0.6102, 0.1005, 0.5192], ["N", 0.8223, 0.682, 0.641], ["N", 0.9661, 0.4189, 0.6815], ["N", 0.5122, 0.6653, 0.6643], ["B", 0.9772, 0.6917, 0.8278], ["B", 0.7007, 0.1511, 0.5348], ["B", 0.4858, 0.2488, 0.7218], ["B", 0.4137, 0.1079, 0.677], ["N", 0.0407, 0.643, 0.8571], ["B", 0.9298, 0.0921, 0.4856], ["N", 0.4914, 0.958, 0.9185], ["B", 0.1552, 0.3053, 0.7975], ["B", 0.0228, 0.8129, 0.9256], ["B", 0.5856, 0.1859, 0.943], ["B", 0.5165, 0.31, 0.8275], ["B", 0.7836, 0.5616, 0.6297], ["B", 0.2565, 0.0526, 0.5835], ["B", 0.08, 0.4082, 0.6989], ["O", 0.4576, 0.3272, 0.8605], ["B", 0.8153, 0.3468, 0.5273], ["B", 0.8916, 0.757, 0.6192], ["B", 0.0196, 0.0785, 0.6946], ["O", 0.1898, 0.8656, 0.8048], ["N", 0.9871, 0.9591, 0.6974], ["O", 0.2375, 0.9705, 0.5578], ["B", 0.4501, 0.3592, 0.9398], ["B", 0.425, 0.1379, 0.609], ["B", 0.2269, 0.856, 0.5645], ["B", 0.9075, 0.9639, 0.6125], ["O", 0.2117, 0.1679, 0.449], ["B", 0.5357, 0.1436, 0.4909], ["B", 0.1893, 0.4947, 0.5376], ["O", 0.6044, 0.4537, 0.5465], ["B", 0.3168, 0.7359, 0.7303], ["O", 0.8365, 0.9661, 0.4226], ["N", 0.6569, 0.9684, 0.7629], ["B", 0.3179, 0.3621, 0.7502], ["O", 0.9468, 0.8569, 0.9002], ["O", 0.077, 0.5125, 0.4648], ["N", 0.5012, 0.2345, 0.6071], ["B", 0.4456, 0.0271, 0.7382], ["B", 0.7969, 0.5736, 0.9221], ["B", 0.5039, 0.5089, 0.8148], ["O", 0.6978, 0.6276, 0.9124], ["B", 0.305, 0.4112, 0.5875], ["B", 0.2395, 0.6836, 0.6106], ["B", 0.893, 0.0574, 0.5531], ["O", 0.7896, 0.821, 0.78], ["O", 0.362, 0.5995, 0.9589], ["O", 0.7611, 0.7697, 0.4671], ["O", 0.5362, 0.4008, 0.8042], ["B", 0.4142, 0.7015, 0.6454], ["O", 0.3224, 0.4633, 0.7312], ["B", 0.6972, 0.2659, 0.7181], ["O", 0.0782, 0.8878, 0.9496], ["B", 0.1308, 0.6123, 0.4533], ["B", 0.1052, 0.193, 0.4589], ["B", 0.4518, 0.3688, 0.4789], ["N", 0.2456, 0.6838, 0.8406], ["N", 0.0142, 0.1074, 0.4573], ["N", 0.8852, 0.4874, 0.6178], ["O", 0.5292, 0.1128, 0.7412], ["B", 0.6072, 0.6727, 0.6804], ["B", 0.8504, 0.1081, 0.7354], ["B", 0.8802, 0.3687, 0.7054], ["B", 0.4874, 0.7, 0.7781], ["B", 0.802, 0.7203, 0.6785], ["O", 0.8753, 0.7923, 0.6964], ["O", 0.4519, 0.9415, 0.7634], ["O", 0.1854, 0.6938, 0.474], ["B", 0.8364, 0.0912, 0.8478], ["N", 0.0703, 0.3108, 0.4664], ["O", 0.1436, 0.5147, 0.9434], ["B", 0.5596, 0.0347, 0.8979], ["O", 0.943, 0.9805, 0.5765], ["B", 0.2478, 0.5345, 0.7136], ["N", 0.9624, 0.1514, 0.7214], ["O", 0.1256, 0.6534, 0.988], ["O", 0.8151, 0.0816, 0.4769], ["N", 0.3747, 0.0283, 0.7059], ["N", 0.9344, 0.133, 0.8309], ["O", 0.5587, 0.2054, 0.8198], ["N", 0.1107, 0.0801, 0.9748], ["O", 0.4575, 0.2101, 0.6853], ["B", 0.1013, 0.6243, 0.9521], ["B", 0.886, 0.4901, 0.5788], ["B", 0.2977, 0.9338, 0.6968], ["B", 0.6088, 0.2502, 0.6245], ["N", 0.7342, 0.156, 0.7347], ["B", 0.9478, 0.3425, 0.4682], ["O", 0.4067, 0.3564, 0.9762], ["O", 0.3793, 0.8133, 0.6518], ["B", 0.1647, 0.4605, 0.9099], ["N", 0.781, 0.1082, 0.5629], ["B", 0.1713, 0.3788, 0.8659], ["O", 0.6336, 0.3537, 0.6392], ["O", 0.6236, 0.5721, 0.4392], ["B", 0.6178, 0.1251, 0.84], ["N", 0.6029, 0.1744, 0.9819], ["B", 0.0121, 0.2641, 0.7397], ["O", 0.6698, 0.4072, 0.4743], ["B", 0.7921, 0.6922, 0.4921], ["O", 0.3549, 0.1156, 0.5795], ["O", 0.7017, 0.698, 0.6983], ["O", 0.1553, 0.3111, 0.837], ["O", 0.6288, 0.1117, 0.9169], ["B", 0.6337, 0.3196, 0.4958], ["O", 0.7511, 0.5803, 0.4925], ["O", 0.3459, 0.6381, 0.6226], ["O", 0.4464, 0.4517, 0.5066], ["B", 0.7781, 0.0456, 0.442], ["O", 0.2649, 0.6501, 0.7114], ["O", 0.7319, 0.1292, 0.836], ["B", 0.6904, 0.4802, 0.5697], ["B", 0.1862, 0.6997, 0.5138], ["O", 0.9282, 0.5599, 0.5526], ["N", 0.1853, 0.5017, 0.8728], ["O", 0.564, 0.7876, 0.7823], ["B", 0.0502, 0.0053, 0.9504], ["B", 0.1706, 0.0409, 0.6481], ["O", 0.9104, 0.7429, 0.5818], ["O", 0.4992, 0.6494, 0.914], ["O", 0.5229, 0.2764, 0.9287], ["N", 0.7657, 0.3381, 0.6942], ["B", 0.9029, 0.6752, 0.552], ["O", 0.7284, 0.5127, 0.6611], ["B", 0.6436, 0.0815, 0.7473], ["O", 0.4607, 0.5255, 0.8503], ["B", 0.9813, 0.6338, 0.8925], ["O", 0.6875, 0.1093, 0.4274], ["B", 0.1361, 0.5065, 0.6059], ["O", 0.0754, 0.4263, 0.6254], ["B", 0.0798, 0.8616, 0.7884], ["N", 0.426, 0.4526, 0.914], ["O", 0.6871, 0.1662, 0.6235], ["O", 0.5198, 0.5966, 0.7912], ["O", 0.7953, 0.4124, 0.5609], ["N", 0.422, 0.415, 0.5737], ["B", 0.4251, 0.5695, 0.9281], ["O", 0.2451, 0.3536, 0.7804], ["N", 0.8611, 0.9955, 0.7516], ["O", 0.2112, 0.7977, 0.5305], ["O", 0.5605, 0.0417, 0.8595], ["N", 0.2322, 0.9422, 0.6611], ["B", 0.7719, 0.9264, 0.765], ["O", 0.4896, 0.0731, 0.4657], ["O", 0.9557, 0.0857, 0.5226], ["O", 0.1058, 0.3152, 0.7194], ["N", 0.2035, 0.454, 0.5744], ["O", 0.1526, 0.4984, 0.696], ["N", 0.6022, 0.662, 0.9733], ["O", 0.1222, 0.6249, 0.416], ["O", 0.8617, 0.6749, 0.8207], ["O", 0.8818, 0.5821, 0.8951], ["B", 0.7652, 0.1076, 0.6041], ["O", 0.8153, 0.5137, 0.9533], ["N", 0.9308, 0.8655, 0.6352], ["B", 0.9164, 0.9707, 0.9001], ["B", 0.4479, 0.4357, 0.8742], ["O", 0.2891, 0.8452, 0.721], ["N", 0.9986, 0.7801, 0.7995], ["N", 0.8967, 0.3494, 0.5026], ["O", 0.3916, 0.8489, 0.9721], ["N", 0.2439, 0.809, 0.6007], ["O", 0.8689, 0.7231, 0.5192], ["B", 0.9935, 0.1887, 0.8072], ["O", 0.166, 0.344, 0.9045], ["B", 0.5576, 0.8971, 0.7708], ["O", 0.3247, 0.3452, 0.6198], ["B", 0.1621, 0.6122, 0.8559], ["O", 0.7146, 0.2687, 0.5216], ["B", 0.2229, 0.7763, 0.823], ["O", 0.8391, 0.0076, 0.8754], ["B", 0.709, 0.4002, 0.6648], ["B", 0.2829, 0.8597, 0.636], ["B", 0.9731, 0.4464, 0.6423], ["O", 0.8351, 0.045, 0.6267], ["N", 0.0376, 0.6906, 0.9259], ["B", 0.1229, 0.4101, 0.4804], ["N", 0.0593, 0.2458, 0.7815], ["N", 0.5262, 0.2688, 0.4911], ["O", 0.9628, 0.0405, 0.9274], ["B", 0.8743, 0.7659, 0.7962], ["O", 0.3959, 0.279, 0.7452], ["O", 0.064, 0.9357, 0.7602], ["B", 0.4441, 0.9014, 0.9444], ["N", 0.4083, 0.3936, 0.4427], ["O", 0.1574, 0.6045, 0.5322], ["B", 0.6806, 0.5238, 0.4688], ["O", 0.9138, 0.3393, 0.741], ["N", 0.1407, 0.6219, 0.6117], ["O", 0.8974, 0.3812, 0.434], ["O", 0.7044, 0.5614, 0.5947], ["B", 0.4877, 0.442, 0.5426], ["O", 0.1042, 0.1096, 0.6703]]}, "structure_after_r2scan": {"lattice_angstrom": [[11.782, 0.0, 0.0], [0.0, 11.782, 0.0], [0.0, 0.0, 35.673]], "sites_fractional": [["Ga", 0.9739, 0.0159, 0.4106], ["In", 0.2962, 0.2632, 0.4164], ["Ga", 0.9955, 0.4743, 0.4056], ["In", 0.2349, 0.7496, 0.4077], ["Ga", 0.5276, 0.0445, 0.4131], ["In", 0.7623, 0.2644, 0.4047], ["Ga", 0.4935, 0.4845, 0.4154], ["In", 0.7209, 0.7254, 0.4137], ["As", 0.1317, 0.3607, 0.3714], ["As", 0.3951, 0.1301, 0.3687], ["As", 0.1008, 0.8876, 0.3736], ["As", 0.3911, 0.6271, 0.3745], ["As", 0.6085, 0.3764, 0.3697], ["As", 0.8906, 0.1392, 0.3629], ["As", 0.6025, 0.872, 0.3756], ["As", 0.8789, 0.6215, 0.3733], ["Ga", 0.0117, 0.2595, 0.3271], ["In", 0.2498, 0.0016, 0.3316], ["Ga", 0.9962, 0.7477, 0.3312], ["In", 0.2507, 0.5024, 0.3318], ["Ga", 0.5024, 0.2507, 0.3274], ["In", 0.7463, 0.9953, 0.3326], ["Ga", 0.4979, 0.7509, 0.3307], ["In", 0.7497, 0.5006, 0.3298], ["As", 0.1151, 0.125, 0.289], ["As", 0.385, 0.375, 0.289], ["As", 0.1151, 0.625, 0.289], ["As", 0.385, 0.875, 0.289], ["As", 0.6151, 0.125, 0.289], ["As", 0.885, 0.375, 0.289], ["As", 0.6151, 0.625, 0.289], ["As", 0.885, 0.875, 0.289], ["Ga", 0.0, 0.0, 0.2477], ["In", 0.25, 0.25, 0.2477], ["Ga", 0.0, 0.5, 0.2477], ["In", 0.25, 0.75, 0.2477], ["Ga", 0.5, 0.0, 0.2477], ["In", 0.75, 0.25, 0.2477], ["Ga", 0.5, 0.5, 0.2477], ["In", 0.75, 0.75, 0.2477], ["As", 0.1151, 0.375, 0.2064], ["As", 0.385, 0.125, 0.2064], ["As", 0.1151, 0.875, 0.2064], ["As", 0.385, 0.625, 0.2064], ["As", 0.6151, 0.375, 0.2064], ["As", 0.885, 0.125, 0.2064], ["As", 0.6151, 0.875, 0.2064], ["As", 0.885, 0.625, 0.2064], ["Ga", 0.0, 0.25, 0.1651], ["In", 0.25, 0.0, 0.1651], ["Ga", 0.0, 0.75, 0.1651], ["In", 0.25, 0.5, 0.1651], ["Ga", 0.5, 0.25, 0.1651], ["In", 0.75, 0.0, 0.1651], ["Ga", 0.5, 0.75, 0.1651], ["In", 0.75, 0.5, 0.1651], ["As", 0.1151, 0.125, 0.1238], ["As", 0.385, 0.375, 0.1238], ["As", 0.1151, 0.625, 0.1238], ["As", 0.385, 0.875, 0.1238], ["As", 0.6151, 0.125, 0.1238], ["As", 0.885, 0.375, 0.1238], ["As", 0.6151, 0.625, 0.1238], ["As", 0.885, 0.875, 0.1238], ["Ga", 0.9955, 0.0003, 0.0839], ["In", 0.245, 0.2524, 0.0817], ["Ga", 0.9978, 0.4979, 0.0799], ["In", 0.2608, 0.7386, 0.0856], ["Ga", 0.5054, 0.9934, 0.0822], ["In", 0.7533, 0.25, 0.0821], ["Ga", 0.5023, 0.4992, 0.0847], ["In", 0.7452, 0.7604, 0.0805], ["As", 0.1095, 0.3559, 0.0328], ["As", 0.384, 0.1217, 0.0434], ["As", 0.1313, 0.8763, 0.0494], ["As", 0.3751, 0.6034, 0.0436], ["As", 0.6219, 0.3879, 0.0442], ["As", 0.8721, 0.1082, 0.0392], ["As", 0.5941, 0.8624, 0.0372], ["As", 0.8851, 0.6323, 0.0397], ["Ga", 0.0289, 0.1808, 0.0018], ["In", 0.2489, 0.9964, 0.0023], ["Ga", 0.0392, 0.7428, 0.0102], ["In", 0.2637, 0.4725, 0.9948], ["Ga", 0.5023, 0.2584, 0.009], ["In", 0.685, 0.0353, 0.0035], ["Ga", 0.4579, 0.6813, 0.9869], ["In", 0.7202, 0.5376, 0.9998], ["B", 0.9215, 0.9193, 0.7331], ["O", 0.5542, 0.2786, 0.7225], ["B", 0.8755, 0.8478, 0.6707], ["B", 0.6055, 0.612, 0.9326], ["O", 0.1312, 0.0522, 0.6093], ["O", 0.3625, 0.064, 0.6379], ["O", 0.1811, 0.4092, 0.5073], ["B", 0.3988, 0.3343, 0.6064], ["O", 0.3569, 0.6832, 0.7537], ["O", 0.5882, 0.0865, 0.5091], ["N", 0.7707, 0.6501, 0.6372], ["N", 0.9336, 0.386, 0.6796], ["N", 0.4576, 0.6233, 0.6543], ["B", 0.9461, 0.6778, 0.8328], ["B", 0.6807, 0.1292, 0.5261], ["B", 0.4494, 0.2253, 0.7214], ["B", 0.3706, 0.0911, 0.6754], ["N", 0.0208, 0.6227, 0.8577], ["B", 0.9169, 0.0746, 0.483], ["N", 0.4624, 0.9299, 0.9115], ["B", 0.1241, 0.2735, 0.7972], ["B", 0.9962, 0.7807, 0.9299], ["B", 0.5599, 0.1578, 0.943], ["B", 0.5163, 0.2879, 0.8246], ["B", 0.7406, 0.5272, 0.6283], ["B", 0.2113, 0.0451, 0.5821], ["B", 0.0471, 0.3752, 0.6971], ["O", 0.4763, 0.2997, 0.861], ["B", 0.7955, 0.3207, 0.5234], ["B", 0.8403, 0.7238, 0.6152], ["B", 0.9732, 0.0491, 0.6925], ["O", 0.1557, 0.7922, 0.7863], ["N", 0.9294, 0.9323, 0.6923], ["O", 0.2093, 0.9624, 0.5556], ["B", 0.4276, 0.3288, 0.9399], ["B", 0.3723, 0.1374, 0.6085], ["B", 0.187, 0.8491, 0.5611], ["B", 0.8614, 0.9311, 0.6066], ["O", 0.1962, 0.1535, 0.4446], ["B", 0.5127, 0.1469, 0.4854], ["B", 0.167, 0.4863, 0.5366], ["O", 0.5777, 0.4002, 0.5421], ["B", 0.286, 0.707, 0.7242], ["O", 0.8244, 0.9562, 0.4179], ["N", 0.6167, 0.9461, 0.7642], ["B", 0.2829, 0.338, 0.75], ["O", 0.9354, 0.8342, 0.9029], ["O", 0.0631, 0.5, 0.4614], ["N", 0.4552, 0.2284, 0.6079], ["B", 0.4079, 0.0026, 0.7353], ["B", 0.798, 0.5233, 0.9245], ["B", 0.4746, 0.4836, 0.813], ["O", 0.7008, 0.5788, 0.9137], ["B", 0.2788, 0.42, 0.5902], ["B", 0.1813, 0.6722, 0.6055], ["B", 0.8682, 0.0257, 0.5474], ["O", 0.7476, 0.8101, 0.7903], ["O", 0.3613, 0.5757, 0.957], ["O", 0.7916, 0.7496, 0.4637], ["O", 0.5136, 0.3791, 0.8009], ["B", 0.3633, 0.6758, 0.638], ["O", 0.2872, 0.4376, 0.7301], ["B", 0.6625, 0.2394, 0.7184], ["O", 0.033, 0.8477, 0.9614], ["B", 0.1197, 0.5983, 0.4505], ["B", 0.0911, 0.1809, 0.4562], ["B", 0.4303, 0.3645, 0.4791], ["N", 0.2065, 0.6085, 0.8218], ["N", 0.0006, 0.0961, 0.4549], ["N", 0.8466, 0.4573, 0.6168], ["O", 0.4912, 0.088, 0.7391], ["B", 0.5486, 0.6432, 0.6724], ["B", 0.8116, 0.0793, 0.7354], ["B", 0.8481, 0.3378, 0.7048], ["B", 0.4515, 0.6753, 0.7753], ["B", 0.743, 0.6945, 0.6735], ["O", 0.812, 0.7696, 0.6915], ["O", 0.4124, 0.9159, 0.7602], ["O", 0.1725, 0.6809, 0.4713], ["B", 0.8254, 0.0541, 0.8487], ["N", 0.0575, 0.2982, 0.4642], ["O", 0.1351, 0.4897, 0.9426], ["B", 0.5346, 0.0124, 0.8952], ["O", 0.9079, 0.9455, 0.5716], ["B", 0.2138, 0.5049, 0.7108], ["N", 0.9242, 0.1211, 0.7212], ["O", 0.1281, 0.6348, 0.986], ["O", 0.802, 0.0664, 0.4731], ["N", 0.3365, 0.0058, 0.703], ["N", 0.9266, 0.078, 0.8303], ["O", 0.5631, 0.1872, 0.8147], ["N", 0.0902, 0.0506, 0.979], ["O", 0.4159, 0.1913, 0.685], ["B", 0.0925, 0.5981, 0.9516], ["B", 0.8614, 0.4605, 0.5784], ["B", 0.2631, 0.9106, 0.6926], ["B", 0.5715, 0.2199, 0.6181], ["N", 0.6971, 0.1301, 0.7354], ["B", 0.9342, 0.3286, 0.4657], ["O", 0.399, 0.3446, 0.9778], ["O", 0.3427, 0.791, 0.6432], ["B", 0.1444, 0.4301, 0.9089], ["N", 0.7564, 0.0776, 0.5534], ["B", 0.1458, 0.343, 0.8657], ["O", 0.6215, 0.3082, 0.6354], ["O", 0.6163, 0.5688, 0.4392], ["B", 0.6097, 0.104, 0.8374], ["N", 0.6019, 0.1717, 0.9801], ["B", 0.9788, 0.2321, 0.7388], ["O", 0.6418, 0.4052, 0.4765], ["B", 0.8086, 0.6701, 0.4898], ["O", 0.2981, 0.1243, 0.5795], ["O", 0.6393, 0.6733, 0.6913], ["O", 0.1296, 0.2732, 0.8372], ["O", 0.6027, 0.0767, 0.9197], ["B", 0.6024, 0.3276, 0.5046], ["O", 0.7404, 0.5722, 0.4934], ["O", 0.2823, 0.6184, 0.6175], ["O", 0.4163, 0.447, 0.507], ["B", 0.7665, 0.0341, 0.4382], ["O", 0.23, 0.6207, 0.7068], ["O", 0.7233, 0.0934, 0.8354], ["B", 0.6644, 0.4389, 0.5666], ["B", 0.1609, 0.6922, 0.5112], ["O", 0.9188, 0.5227, 0.5534], ["N", 0.1515, 0.4665, 0.8711], ["O", 0.5242, 0.7644, 0.7817], ["B", 0.019, 0.973, 0.9596], ["B", 0.1269, 0.016, 0.646], ["O", 0.8553, 0.7048, 0.5772], ["O", 0.5036, 0.6105, 0.9126], ["O", 0.4722, 0.2264, 0.9299], ["N", 0.7336, 0.3085, 0.6945], ["B", 0.8948, 0.6383, 0.5502], ["O", 0.6872, 0.4784, 0.6596], ["B", 0.6046, 0.0574, 0.7474], ["O", 0.4361, 0.4939, 0.8496], ["B", 0.9695, 0.6, 0.8936], ["O", 0.6765, 0.0994, 0.4236], ["B", 0.0942, 0.4942, 0.6028], ["O", 0.041, 0.411, 0.6227], ["B", 0.0387, 0.8068, 0.7785], ["N", 0.4168, 0.4208, 0.9133], ["O", 0.6303, 0.1282, 0.6055], ["O", 0.4798, 0.5735, 0.7903], ["O", 0.7731, 0.3877, 0.5569], ["N", 0.397, 0.418, 0.5757], ["B", 0.4231, 0.5379, 0.9266], ["O", 0.2078, 0.3296, 0.7797], ["N", 0.8203, 0.9648, 0.7507], ["O", 0.1733, 0.7945, 0.5259], ["O", 0.5403, 0.0337, 0.858], ["N", 0.1949, 0.9198, 0.6577], ["B", 0.7316, 0.9047, 0.7685], ["O", 0.4609, 0.0902, 0.4568], ["O", 0.9415, 0.0567, 0.5194], ["O", 0.0726, 0.2827, 0.7179], ["N", 0.1757, 0.4477, 0.5737], ["O", 0.1192, 0.4659, 0.6932], ["N", 0.6034, 0.641, 0.9716], ["O", 0.1171, 0.6126, 0.4131], ["O", 0.8279, 0.6856, 0.8374], ["O", 0.8848, 0.5268, 0.8982], ["B", 0.7242, 0.075, 0.5934], ["O", 0.8123, 0.4682, 0.957], ["N", 0.8759, 0.8338, 0.6301], ["B", 0.8961, 0.9454, 0.9057], ["B", 0.4436, 0.4041, 0.8734], ["O", 0.2625, 0.8155, 0.714], ["N", 0.9567, 0.7453, 0.7987], ["N", 0.8771, 0.3261, 0.4986], ["O", 0.3881, 0.8203, 0.9694], ["N", 0.193, 0.7958, 0.5964], ["O", 0.8972, 0.6816, 0.5141], ["B", 0.9729, 0.1444, 0.8059], ["O", 0.1497, 0.3127, 0.9053], ["B", 0.5175, 0.8742, 0.77], ["O", 0.2971, 0.3606, 0.6236], ["B", 0.1305, 0.5689, 0.8489], ["O", 0.6946, 0.2498, 0.5181], ["B", 0.1878, 0.7009, 0.8036], ["O", 0.8227, 0.9881, 0.8813], ["B", 0.6792, 0.3643, 0.6633], ["B", 0.2429, 0.841, 0.6313], ["B", 0.9379, 0.4216, 0.6413], ["O", 0.7872, 0.0148, 0.6185], ["N", 0.0185, 0.6615, 0.9276], ["B", 0.1077, 0.3978, 0.4789], ["N", 0.0298, 0.2119, 0.7808], ["N", 0.4995, 0.267, 0.4925], ["O", 0.9316, 0.0073, 0.937], ["B", 0.834, 0.7547, 0.8056], ["O", 0.3621, 0.2557, 0.7461], ["O", 0.016, 0.8779, 0.7504], ["B", 0.4288, 0.8738, 0.9399], ["N", 0.3936, 0.3905, 0.4418], ["O", 0.1378, 0.5966, 0.5299], ["B", 0.667, 0.5177, 0.4703], ["O", 0.8839, 0.3112, 0.7405], ["N", 0.0801, 0.6115, 0.606], ["O", 0.8864, 0.3742, 0.4315], ["O", 0.6589, 0.5166, 0.592], ["B", 0.4549, 0.4249, 0.5426], ["O", 0.0596, 0.0799, 0.669]]}, "definitions": "The barrier for holes is the channel's valence edge less the insulator's, and that for electrons is the insulator's conduction edge less the channel's. By our own rule, the glass's valence edge passes over one filled level for every 20 anions, which in oxides usually puts it 0.2 to 0.7 eV under the highest, and with nitrogen can put it further. Its conduction edge passes over up to as many empty levels that are spread over fewer than ten atoms.", "notes_on_the_results": {"why_null": "Most of this design's stacks have no gap, so charge can cross their interfaces and pin the line-up. The mean barriers are left null, as are those of each stack with no gap."}, "run_times": ["r²SCAN and HSE06 on the channel's crystal in our DFT code (8 atoms): 279 s on 16 vCPUs (AMD EPYC).", "melt, quench and vibrations of the glass with PET-MAD, 6 runs (136 atoms): 3,403 to 3,578 s each on 4 vCPUs (AMD EPYC).", "r²SCAN relaxation of the glass in our DFT code, 6 runs (136 atoms): 225 to 454 s each on 16 vCPUs (AMD EPYC).", "levels of the glass in our DFT code, once with HSE06 and twice with dielectric-dependent PBE0, 6 runs (136 atoms): 219 to 426 s each on 16 vCPUs (AMD EPYC, Intel Xeon).", "melt and quench of the insulator on the channel with PET-MAD, 10 runs (292 atoms): 1,083 to 2,457 s each on 16 vCPUs (AMD EPYC, Intel Xeon).", "r²SCAN relaxation of the stack in our DFT code, 10 runs (292 atoms): 338 to 1,257 s each on 16 vCPUs (AMD EPYC, Intel Xeon)."]}